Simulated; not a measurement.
{"formula": "AuSn4", "space_group": "Ccce", "property": "Raman spectrum", "method": {"name": "harmonic modes at Γ, from force constants by perturbation theory in r²SCAN", "program": "The DFT code, with our own scripts for the modes and their symmetries", "known_error": "In our tests on 8 metals, half of 23 measured Raman lines were met within 2.1%, but three were 13 to 15% off."}, "notes": ["The lines' areas aren't calculated.", "The k-points can move a metal's low modes far: in our tests a denser mesh raised one by half in one metal, and made a large imaginary one real in another.", "The values leave out spin–orbit coupling.", "The remaining notes are on the crystal's structure and ground state.", "r²SCAN puts grey tin, the reference for Sn, about 0.1 eV per atom too far below white tin, the metal (against the real difference in Mehl et al., arXiv:2010.07168). So a metal's formation energy can be about 0.1 eV too high for each Sn atom, as our fit to measured intermetallics also finds, with a wide scatter. That changes its energy above the hull only where elemental Sn is a competing phase."], "caution": "Some of these results are doubtful; see the notes after them.", "structure": {"origin_choice": 2, "cell": {"a": 6.577, "b": 11.854, "c": 6.538}, "sites": [["Au", "4a", 0, 0.25, 0.25], ["Sn", "16i", 0.1647, 0.1194, 0.5852]], "relaxed_in": "r²SCAN", "starting_structure": "a calculated one from the Materials Project"}, "values": {"lines_allowed_by_symmetry": 15, "strongest_line_cm-1": null, "strongest_line_percent_of_area": null, "strongest_line_efficiency_1e-9_per_cm_per_sr": null, "total_efficiency_1e-9_per_cm_per_sr": null, "lines": [{"frequency_cm-1": 32, "symmetry": "B3g", "kinetic_energy_and_motion": "Sn 99%"}, {"frequency_cm-1": 39, "symmetry": "B2g", "kinetic_energy_and_motion": "Au 67%, Sn 33%"}, {"frequency_cm-1": 46, "symmetry": "B1g", "kinetic_energy_and_motion": "Sn 79%, Au 21%"}, {"frequency_cm-1": 54, "symmetry": "B3g", "kinetic_energy_and_motion": "Au 61%, Sn 39%"}, {"frequency_cm-1": 59, "symmetry": "B2g", "kinetic_energy_and_motion": "Sn 97%"}, {"frequency_cm-1": 69, "symmetry": "Ag", "kinetic_energy_and_motion": "Sn 100%"}, {"frequency_cm-1": 70, "symmetry": "B1g", "kinetic_energy_and_motion": "Sn 58%, Au 42%"}, {"frequency_cm-1": 78, "symmetry": "B3g", "kinetic_energy_and_motion": "Sn 98%"}, {"frequency_cm-1": 90, "symmetry": "B1g", "kinetic_energy_and_motion": "Sn 81%, Au 19%"}, {"frequency_cm-1": 109, "symmetry": "Ag", "kinetic_energy_and_motion": "Sn 100%"}, {"frequency_cm-1": 111, "symmetry": "B3g", "kinetic_energy_and_motion": "Sn 65%, Au 35%"}, {"frequency_cm-1": 116, "symmetry": "B2g", "kinetic_energy_and_motion": "Sn 77%, Au 23%"}, {"frequency_cm-1": 124, "symmetry": "Ag", "kinetic_energy_and_motion": "Sn 100%"}, {"frequency_cm-1": 125, "symmetry": "B2g", "kinetic_energy_and_motion": "Sn 93%"}, {"frequency_cm-1": 130, "symmetry": "B1g", "kinetic_energy_and_motion": "Sn 83%, Au 17%"}], "optical_modes_by_where_symmetry_allows_them": {"Raman": "3Ag + 4B1g + 4B2g + 4B3g", "infrared": "3B1u + 3B2u + 3B3u", "neither Raman nor infrared": "3Au"}}, "ground_state": {"method": "r²SCAN", "program": "dft", "energy_above_hull_meV_per_atom": 85, "magnetic_order": "none"}, "notes_on_the_results": {"notes": ["In r²SCAN the crystal has no gap, so any laser would be in resonance.", "A separate calculation of its harmonic spectrum, by frozen waves, found no imaginary mode at its own wavevectors."]}, "run_times": {"this_property": ["r²SCAN DFPT Γ-point phonons with their ground state (10 atoms, 360 k-points): 10 min on 16 vCPUs (AMD EPYC)."]}}